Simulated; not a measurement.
{"formula": "RbF2", "space_group": "I4/mmm", "property": "orbital make-up of the electronic states", "method": {"name": "r²SCAN, with Löwdin's projections of the states", "program": "our DFT code", "known_error": "In our tests on 61 crystals, our DFT code and VASP agreed within 0.05 eV on a centre and 1 point on a share nine times in ten, but another choice of orbitals often changes a share by 10 to 60% of itself, and typically moves a centre by 0.1 eV, or by 0.3 for an early metal's d and 0.7 for a metal's p."}, "notes": ["Our DFT code projects the states on free atoms' orbitals, made orthogonal by Löwdin's method, and our own script averages over energy, so counts and shares are approximate.", "A shell's centre is the mean energy of the middle 80% of its filled states, over all its element's atoms, and its marks are the means around their 10% and 90% points. Its count includes its share of the bonds, so a formally empty shell has one too.", "What a shell has below the lowest energy that is counted, as in the 2s bands of N, O and F, is left out, so its count can be short.", "Energies are from the valence-band top, and states are counted down to −12 eV, or −17 for Rb 4p. A shell may have gaps between its marks, so its centre is a mean and needn't be a level. Weight in a distant band can pull a mark far out, and the centre too.", "The shares of the highest filled and the lowest empty state are means over any states that are degenerate with them. Those within 0.3 eV can differ, since a flatter band nearby can outweigh that state.", "The rest of the states lies in shells that aren't named, such as most elements' outer s, or in no orbital, as between the atoms. Most metals' empty p shells aren't projected on, so their neighbours' counts and shares take in part of that weight.", "These states are calculated without spin–orbit coupling, which would split Rb 4p.", "The remaining notes are on the crystal's structure and ground state.", "Where the moments lie on non-metals, the gap in r²SCAN can be far narrower than a hybrid functional's.", "r²SCAN can choose the wrong magnetic order, or give one to a crystal that really has none."], "caution": "The crystal's structure or ground state is in some doubt; see the notes after the results.", "values": {"filled_shells": {"Rb 4p": {"electrons_per_atom": 6.0, "centre_eV": -6.51, "lower_mark_eV": -6.7, "upper_mark_eV": -6.2}, "F 2p": {"electrons_per_atom": 5.4, "centre_eV": -0.92, "lower_mark_eV": -2.6, "upper_mark_eV": -0.1}}, "shares_within_0.3_eV_of_the_valence_band_top_percent": {"F 2p": 99, "the rest": 1}, "shares_within_0.3_eV_of_the_conduction_band_bottom_percent": {"F 2p": 97, "the rest": 3}, "shares_of_the_highest_filled_state_percent": {"F 2p": 100}, "shares_of_the_lowest_empty_state_percent": {"F 2p": 96, "the rest": 4}}, "structure": {"cell": {"a": 3.888, "c": 7.641}, "sites": [["Rb", "2a", 0, 0, 0], ["F", "4e", 0, 0, 0.3724]], "relaxed_in": "r²SCAN", "starting_structure": "a calculated one from the Alexandria database"}, "ground_state": {"method": "r²SCAN", "program": "our DFT code", "energy_above_hull_meV_per_atom": 0, "magnetic_order": "antiferromagnetic", "kind_of_order_is_decided_in_this_method": false}, "notes_on_the_results": {"notes": ["The highest energy at which Rb 4p holds most of the states is −6.16 eV, and the next band begins 2.50 eV above that.", "The remaining notes are on the crystal's structure and ground state.", "The magnetic order is undecided, since the lowest states are too close to rank with confidence.", "The gap depends on the order: in r²SCAN and on the same k-points, another state, with a net moment of 1.0 μB per formula unit, has a gap that is 0.14 eV narrower."]}, "run_times": {"this_property": ["Our DFT code, r²SCAN single point with density of states (6 atoms, 7×7×7 k-mesh, 16×16×16 k-mesh for the density of states, spin-polarised): 32 s on 16 vCPUs (Intel Xeon)."]}}